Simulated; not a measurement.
{"formula": "Na5WO6", "space_group": "C2/m", "property": "relaxed structure and formation energy", "method": {"name": "r²SCAN", "program": "dft", "known_error": "On oxides and halides in our tests, it missed measured formation enthalpies by 0.07 eV per atom and volumes by 1% on average. Its competing phases and elements may have used any of our builds. Put on one zero, their energies agreed within 0.13 meV per atom in nine of ten, but about one magnetic run in fifty ended in another state."}, "notes": ["A learned potential took the relaxation's first steps, and DFT finished it. No distortion of lower symmetry was looked for, except any that an order of spins or orbitals brings, so the crystal may be unstable against one.", "The values with spin–orbit coupling rest on a further run, with no atom moved and the spins started along c. All the others leave it out.", "The hull is built from a list of measured and predicted phases of these elements, in the same method. Most of those were relaxed by a learned potential and then loosely by DFT, which in a few left the potential's cell as it was.", "In our tests the cohesive energies of 22 transition metals missed by 0.4 eV per atom on average, and a compound carries its elements' errors in proportion.", "The states at the Fermi level are averaged over about 0.1 eV.", "A label such as Na1 counts that element's sites, in the structure's order.", "The formation energy is relative to bcc Na, bcc W and O₂ molecules.", "Our list of phases has no other structure of this formula, so none was compared.", "Without a U, r²SCAN can turn an insulating oxide or halide with moments into a metal.", "r²SCAN can give a metal moments that are too large, or that the real one lacks, and can choose the wrong order."], "caution": "Some of these results are doubtful; see the notes after them.", "structure": {"cell": {"a": 5.686, "b": 9.782, "c": 5.604, "beta": 111}, "sites": [["Na", "2a", 0, 0, 0], ["Na", "4g", 0, 0.3224, 0], ["Na", "4h", 0, 0.1689, 0.5], ["W", "2d", 0, 0.5, 0.5], ["O", "4i", 0.2929, 0, 0.7085], ["O", "8j", 0.211, 0.3605, 0.7164]], "relaxed_in": "r²SCAN", "before_relaxation": {"source": "a calculated one from the Alexandria database", "space_group": "C2/m", "cell": {"a": 5.819, "b": 9.941, "c": 5.731, "beta": 111.05}, "sites": [["Na", "2a", 0, 0, 0], ["Na", "4g", 0, 0.3263, 0], ["Na", "4h", 0, 0.1668, 0.5], ["W", "2d", 0, 0.5, 0.5], ["O", "4i", 0.2942, 0, 0.7055], ["O", "8j", 0.2106, 0.36, 0.7171]]}}, "values": {"formation_energy_eV_per_atom": -1.946, "energy_above_hull_meV_per_atom": 66, "cohesive_energy_eV_per_atom": 4.48, "band_gap_eV": 0.0, "states_at_fermi_level_per_eV_per_atom": 0.38, "unenhanced_sommerfeld_coefficient_mJ_per_K2_per_mol_of_atoms": 0.9, "density_g_per_cm3": 4.51, "volume_Å3_per_atom": 12.13, "magnetic_order": "ferromagnetic", "kind_of_order_is_decided_in_this_method": false, "net_moment_μB_per_formula_unit": 1.0, "formation_energy_with_spin_orbit_eV_per_atom": -1.942, "band_gap_with_spin_orbit_eV": 0.0, "states_at_fermi_level_with_spin_orbit_per_eV_per_atom": 0.38, "dimensions_of_bonding": 3, "is_polar": false, "nearest_neighbours_Å": {"W–O": 1.93, "Na–O": 2.28}, "neighbours": {"Na1": "6 O (4 at 2.28 and 2 at 2.72 Å) [NaO₆ octahedron, uneven bonds, angles 73 to 107°]", "Na2": "6 O (2 at 2.34, 2 at 2.39 and 2 at 2.56 Å) [NaO₆ octahedron, angles 71 to 99°]", "Na3": "6 O (2 at 2.32, 2 at 2.34 and 2 at 2.38 Å) [NaO₆ octahedron, angles 71 to 100°]", "W": "6 O at 1.93 Å [WO₆ octahedron]", "O1": "1 W at 1.93 Å and 5 Na (2 at 2.34, 2 at 2.39 and 1 at 2.72 Å)", "O2": "1 W at 1.93 Å and 5 Na at 2.28 to 2.56 Å"}, "shortest_distances_of_other_pairs_Å": {"Na–Na": 3.15, "Na–W": 3.2}, "lowest_mixture_of_other_formulas": [{"formula": "Na4WO5", "space_group": "P-1", "share_of_atoms": 0.833, "formation_energy_eV_per_atom": -2.176, "structure_is_from": "the Materials Project"}, {"formula": "Na2O2", "space_group": "P-62m", "share_of_atoms": 0.167, "formation_energy_eV_per_atom": -1.196, "structure_is_from": "the Materials Project"}], "energy_above_that_mixture_meV_per_atom": 66}, "notes_on_the_results": {"notes": ["Through their 6 O, Na1 and Na2 each share edges with 10 Na and 2 W, and corners with 4 Na (Na–O–Na 160 to 163°) and 2 W. Through its 6 O, Na3 shares edges with 9 Na and 3 W, and corners with 6 Na (Na–O–Na 160 to 163°). Through its 6 O, W shares edges with 12 Na, and corners with 6 Na.", "The relaxed crystal is itself among the listed phases, one from Alexandria.", "The magnetic order is undecided, since the lowest states are too close to rank with confidence.", "Any gap is under 0.05 eV. Its Fermi level lies about 0.2 eV below a gap of about 3.7 eV, with 1 hole between them for every 12 atoms."]}, "run_times": {"relaxation_and_ground_state": ["The learned potential PET-MAD, first guess at the structure, which DFT may not use (12 atoms): 9 s on 4 vCPUs (AMD EPYC).", "r²SCAN single point, 7 runs (12 atoms): from 11 s (5×5×5 k-mesh, light settings) to 28 s (150 k-points, spin-polarised, light settings) on 4 vCPUs (Intel Xeon), summing to 2.0 min.", "r²SCAN single point, 15 runs (spin-polarised): from 7 s (24 atoms, 75 k-points, light settings) to 43 s (24 atoms, 320 k-points) on 16 vCPUs, summing to 4.7 min.", "r²SCAN relaxation (12 atoms, 294 k-points, spin-polarised, 5 steps): 24 s on 16 vCPUs (Intel Xeon).", "r²SCAN single point with band energies, 3 runs (12 atoms, 640 k-points, spin-polarised): from 20 s (bands at 26 k-points) to 53 s (bands at 455 k-points) on 16 vCPUs (Intel Xeon), summing to 1.7 min.", "r²SCAN single point with density of states (12 atoms, 5×5×5 k-mesh, 10×10×10 k-mesh for the density of states, spin-polarised): 25 s on 16 vCPUs (Intel Xeon).", "r²SCAN+SOC single point with density of states (12 atoms, 5×5×5 k-mesh, 10×10×10 k-mesh for the density of states): 2.3 min on 16 vCPUs (Intel Xeon).", "Together these used 2.7 vCPU-hours."]}}